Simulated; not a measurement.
{"fragment": "SiICH3", "formula": "SiCH3I", "face": "TiSi(210)", "about": "Part of a network of reactions for the thermal atomic layer deposition of TiSi on itself. The slab was cut from the crystal at rev-vdW-DF2's lattice (a = 6.520, b = 3.632, c = 4.994 Å), and is 8.2 Å thick, with its lowest 56% of atoms held and Si outermost. In rev-vdW-DF2 it had the lowest surface energy of 38 endings of 9 low-index faces that aren't polar, each in its smallest cell, at chemical potentials midway between those of the film's equilibria with its two neighbouring solids. In rev-vdW-DF2's tests of this slab with Cl, CO and an adatom, a finer k-mesh than the energies' moved an energy of adsorption by up to 0.005 eV (0.3%), a wider cell (where the site was the same) by 0.006 eV (0.4%), and more held layers by 0.03 eV (1.6%), where the percentages are of those energies' mean size.", "method": "Plane-wave PAW DFT. rev-vdW-DF2 made the structures and vibrations, from starts that learned potentials proposed, and r²SCAN+rVV10, optB88-vdW and RPBE are single points on those structures. optB88-vdW is close kin to rev-vdW-DF2, so their agreement shows little, and RPBE has no dispersion, so it binds large fragments too weakly. A star marks what is adsorbed. Each fragment is alone in its cell on a clean face, where a film that grows is crowded and rough. Energies are electronic, with no zero-point energy unless they say so. The slab is Ti32Si32, with its lowest 36 atoms held, in a cell of 0.97 nm² by 25 Å, with a dipole correction. Its k-mesh is 2×2 shifted for structures and 3×3 shifted for energies, which are extrapolated from a Gaussian smearing of 0.2 eV. Each energy had a search for lower electronic states. rev-vdW-DF2's also tested for a magnet, and the other methods have spin only where it found one. Free molecules and solids were relaxed in rev-vdW-DF2 too, in cells and meshes of their own, and each method has one cutoff for them and the slab. Atoms count as bonded within 1.22 times the sum of their covalent radii plus 0.1 Å, and hollows of different stacking aren't told apart. Wavenumbers are with the slab held still, so by the reduced mass the stretch of a bond to one of its atoms is too low, by up to about half where that atom is much the lighter.", "search": "The learned potential PET-MAD relaxed 112 starts, which were made by docking it at random sites. It then tried 64 changes to the lowest. Another learned potential relaxed 144 more starts. DFT relaxed 5 of the proposed structures.", "known_errors": ["Against 9 binding energies of H, O and small molecules on Ru, Rh and Ir, derived from measurements, the mean absolute error was 0.33 eV (29% of the mean size) in rev-vdW-DF2, 0.49 (43%) in r²SCAN+rVV10, 0.33 (29%) in optB88-vdW and 0.29 (25%) in RPBE. In rev-vdW-DF2, all of them were too strong. RPBE's error is mostly that of NH₃ and two alkanes, which it binds too weakly or not at all. In rev-vdW-DF2, 7 differences between them of over 0.2 eV (0.61 on average) were 25% off, and 100% had the right sign. So rev-vdW-DF2 missed our pass mark (0.2 eV and 25%, with differences under 50% off and 85% right in sign). Trends between faces are barely tested. No measured case had a halogen, a precursor or a large ligand, or was on Mo or a compound.", "A random 75 early fragments were searched again, about three times as hard and from another seed. In rev-vdW-DF2 that found a state over 0.1 eV lower (3% of a mean formation energy) in 6 of them, by at most 0.8 eV. The larger ones among them had had about 50 to 65 starts on PET-MAD, where later ones have 112."], "first_starts_that_became_something_else_on_PET-MAD": {"SiCH3* + I*": 24}, "formation_energy_eV": {"reaction": "CH4(g) + SiH4(g) + HI(g) → SiICH3* + 3 H2(g)", "rev-vdW-DF2": -1.59, "r²SCAN+rVV10": -1.52, "optB88-vdW": -1.55, "RPBE": -0.6, "range": "0.99 eV, 75% of their mean size (0.07 eV without RPBE)", "signs": "agree"}, "in_rev-vdW-DF2": {"bonded": "Si to 1 Si and 2 Ti; I to 1 Ti", "bonds_to_the_slab_Å": {"Si5–Si(s)": [2.45], "Si5–Ti(s)": [2.47, 3.08], "I6–Ti(s)": [2.85]}, "own_bonds_Å": {"C1–H2": 1.1, "C1–H3": 1.1, "C1–H4": 1.1, "C1–Si5": 1.9, "Si5–I6": 2.7}, "bader_charge_e": -0.36, "bader_charges_e": {"C1": -0.69, "H2": 0.03, "H3": 0.02, "H4": 0.02, "Si5": 0.73, "I6": -0.48}, "work_function_eV": {"clean": 4.59, "with_it": 4.36}, "d_band_centre_of_the_bonded_atoms_when_clean_eV": 1.05, "largest_move_of_a_slab_atom_Å": 0.19, "wavenumbers_cm-1": "34 47 86 93 145 171 180 204 259 659 741 757 1210 1387 1396 2929 3008 3035", "poses_and_their_eV_above_it_on_the_structures_mesh": [["Si to 1 Si and 2 Ti; I to 1 Ti", 0.0], ["Si to 1 Si and 2 Ti; I to 1 Ti", 0.04], ["H to 1 Ti; Si to 2 Si and 2 Ti; I to 1 Ti", 0.09], ["Si to 1 Si and 1 Ti; I to 1 Ti", 0.14]], "structure_Å": "C1 0.00 0.00 3.01; H2 0.39 -0.92 3.48; H3 0.84 0.64 2.71; H4 -0.61 0.54 3.75; Si5 -1.06 -0.35 1.48; I6 -2.57 -2.31 2.56; Ti(s) -1.51 0.42 -0.82; Ti(s) -2.14 -2.68 -0.23; Si(s) 0.29 -1.77 0.00"}, "doubts": ["Some of these results are doubtful; see the notes after them."], "notes_on_the_results": {"doubts": ["In DFT 1 of its 5 starts didn't stay whole, and the lowest of those became SiCH3* + I*, so this minimum may be a high and short-lived one, whose energy is no guide to how strongly the face binds it."]}, "run_times": ["a search for a fragment's poses with the learned potential PET-MAD (70 atoms): 327 s on 16 vCPUs (AMD EPYC).", "relaxations with a learned potential, and not DFT (70 atoms): 22 s on one shared H100.", "rev-vdW-DF2 relaxation of a slab, 6 runs (64 to 70 atoms): 52 to 165 s each on 16 vCPUs (AMD EPYC, Intel Xeon).", "rev-vdW-DF2 single point on a slab, with a search for lower electronic states, 3 runs (64 to 70 atoms): 60 to 361 s each on 16 vCPUs (AMD EPYC, Intel Xeon).", "r²SCAN+rVV10 single point on a slab, with a search for lower electronic states, 2 runs (64 to 70 atoms): 301 to 346 s each on 16 vCPUs (Intel Xeon).", "optB88-vdW single point on a slab, with a search for lower electronic states, 2 runs (64 to 70 atoms): 72 to 145 s each on 16 vCPUs (Intel Xeon).", "RPBE single point on a slab, with a search for lower electronic states, 2 runs (64 to 70 atoms): 24 to 32 s each on 16 vCPUs (AMD EPYC, Intel Xeon).", "rev-vdW-DF2 force constants of an adsorbate by finite differences in the DFT code (70 atoms): 593 s on 16 vCPUs (Intel Xeon)."]}